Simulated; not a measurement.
{"series": "Capture at the levels of Si_Al–v_Al in α-Al₂O₃", "what_changes": "the charge", "about": "These values are gathered from the members' own records, and the series may have further members that aren't given here. A pair of members is compared in the methods that have both. The methods disagree on it if two put it in opposite orders, each by more than any stated margin, and it's otherwise too close to tell if one is within that margin. Signs are counted likewise. A percentage is null where the mean size is within the margin. Agreement between methods doesn't show that they're right.", "quantities": [{"quantity": "the level above the valence band, in eV", "methods_and_checks": ["DFT, in supercells of 120 to 224 sites, with the screened hybrid HSE06, r²SCAN with 1/ε∞ of exact exchange (DD-r²SCAN), the middle-range hybrid HISS and plain r²SCAN. Each has its own band edges and its own curves, along the line between the two charges' minima. A small v is a vacancy. HSE06's levels passed their lab check, missing 55 measured ones, mostly in Si, Ge and GaN, by 0.13 eV on average (10% of the gap), while HISS's and r²SCAN's failed it. HSE06's differences within a host missed by 0.14 eV, nearly their own mean size, its only three in oxides were about 0.4 eV too shallow, and no gate oxide or silicon nitride was checked."], "members": [{"member": "(+3/+2)", "note": "Its own record has further notes. It's outside the gap in r²SCAN. The search for starts, in HSE06 or r²SCAN, met a state well under its own lowest Si_Al–v_Al(+3), at this charge or another, in which the host had rearranged further or another defect had formed. That state wasn't taken as a start. The search for starts, in HSE06 or r²SCAN, met a state well under its own lowest Si_Al–v_Al(+2), at this charge or another, in which the host had rearranged further or another defect had formed. That state wasn't taken as a start.", "HSE06": 0.23, "DD-r²SCAN": 1.24, "HISS": 0.76, "r²SCAN": -0.51}, {"member": "(+2/+1)", "note": "Its own record has further notes. It's outside the gap in r²SCAN. The search for starts, in HSE06 or r²SCAN, met a state well under its own lowest Si_Al–v_Al(+2), at this charge or another, in which the host had rearranged further or another defect had formed. That state wasn't taken as a start.", "HSE06": 0.48, "DD-r²SCAN": 1.18, "HISS": 0.98, "r²SCAN": -0.54}, {"member": "(+1/0)", "note": "Its own record has further notes.", "HSE06": 1.19, "DD-r²SCAN": 2.28, "r²SCAN": 0.39}, {"member": "(-1/-2)", "note": "Its own record has further notes.", "HSE06": 1.64, "DD-r²SCAN": 2.73, "HISS": 2.18, "r²SCAN": 1.01}]}, {"quantity": "the mean of the two charges' relaxation energies, in eV", "methods_and_checks": ["DFT, in supercells of 120 to 224 sites, with the screened hybrid HSE06, r²SCAN with 1/ε∞ of exact exchange (DD-r²SCAN), the middle-range hybrid HISS and plain r²SCAN. Each has its own band edges and its own curves, along the line between the two charges' minima. A small v is a vacancy. These missed their lab check: 20 in HSE06, mostly in GaN, were too large by 0.17 eV on average (53% of their mean), as an offset and not a factor, though changes within a host were good to 28%."], "members": [{"member": "(+3/+2)", "note": "Its own record has further notes. HSE06's and r²SCAN's rest on an extended curve.", "HSE06": 1.41, "HISS": 1.75, "r²SCAN": 0.72}, {"member": "(+2/+1)", "note": "Its own record has further notes.", "HSE06": 3.18, "DD-r²SCAN": 3.68, "HISS": 3.9}, {"member": "(+1/0)", "note": "Its own record has further notes.", "HSE06": 1.16, "DD-r²SCAN": 1.55, "HISS": 1.54, "r²SCAN": 0.68}, {"member": "(-1/-2)", "note": "Its own record has further notes.", "HSE06": 1.32, "HISS": 1.64, "r²SCAN": 0.78}]}, {"quantity": "the classical barrier to capturing a hole, in eV, where the level is in the gap and the curves give one under 2.5", "methods_and_checks": ["DFT, in supercells of 120 to 224 sites, with the screened hybrid HSE06, r²SCAN with 1/ε∞ of exact exchange (DD-r²SCAN), the middle-range hybrid HISS and plain r²SCAN. Each has its own band edges and its own curves, along the line between the two charges' minima. A small v is a vacancy. These missed their lab check: half of 16 in HSE06 were 0.12 to 2.3 eV where the measured activation energy is under 0.09, so a high one doesn't show that the real capture is slow."], "members": [{"member": "(+3/+2)", "note": "Its own record has further notes. HSE06's and DD-r²SCAN's rest on an extended curve.", "DD-r²SCAN": 0.05}, {"member": "(+2/+1)", "note": "Its own record has further notes. HSE06's, DD-r²SCAN's and HISS's rest on an extended curve."}, {"member": "(+1/0)", "note": "Its own record has further notes. DD-r²SCAN's and HISS's rest on an extended curve.", "HSE06": 0.0, "DD-r²SCAN": 0.08, "HISS": 0.0, "r²SCAN": 0.03}, {"member": "(-1/-2)", "note": "Its own record has further notes. HSE06's, DD-r²SCAN's, HISS's and r²SCAN's rest on an extended curve.", "HSE06": 0.05, "HISS": 0.08, "r²SCAN": 0.05}]}]}